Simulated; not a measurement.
{"formula": "Mg3Ir4Ge4", "space_group": "Immm", "property": "plasma frequency and Fermi velocity", "method": {"name": "r²SCAN", "program": "The DFT code and BoltzTraP2 26.3.1", "known_error": "In our tests on 28 metals, its plasma frequencies missed the measured ones by 13% in the median and were mostly too high, most of all in the magnets Fe and FeSn, at 1.7 and 2.6 times the measured."}, "notes": ["BoltzTraP2 interpolated the bands from 578 irreducible k-points. The sums over the Fermi surface are at 300 K, without spin–orbit coupling. The plasma frequency is Drude's, unscreened. All electrons are taken to have one mean free path λ, which isn't calculated. Correlations that make electrons heavier are left out."], "structure": {"cell": {"a": 3.01, "b": 8.061, "c": 14.484}, "sites": [["Mg", "2a", 0, 0, 0], ["Mg", "4j", 0.5, 0, 0.4009], ["Ir", "4h", 0, 0.2244, 0.5], ["Ir", "4i", 0, 0, 0.2379], ["Ge", "8l", 0, 0.2871, 0.3351]], "relaxed_in": "r²SCAN", "starting_structure": "a calculated one from the Alexandria database"}, "values": {"plasma_frequency_eV": 3.72, "rms_fermi_velocity_1e5_m_per_s": 5.67, "resistivity_times_mean_free_path_1e-16_ohm_m2": 22.4, "lowest_plasma_frequency_eV": 3.44, "highest_plasma_frequency_eV": 4.15, "resistivity_times_mean_free_path_along_best_axis_1e-16_ohm_m2": 20.3, "resistivity_times_mean_free_path_along_worst_axis_1e-16_ohm_m2": 24.1}, "ground_state": {"method": "r²SCAN", "program": "dft", "energy_above_hull_meV_per_atom": 100, "magnetic_order": "none"}, "notes_on_the_results": {"notes": ["The plasma frequency is 4.15 eV along c, 3.52 along b and 3.44 along a, with a root mean square of 3.72. On their own k-mesh, these sums have 0.26 states per eV and atom at the Fermi level.", "The resistivity times λ is 20.3 × 10⁻¹⁶ Ω m² along c, 23.1 along b and 24.1 along a, with a harmonic mean of 22.4."]}, "run_times": {"this_property": ["r²SCAN single point with band energies, 5 runs (11 atoms, 320 k-points): from 8 s (bands at 96 k-points) to 21 s (bands at 578 k-points) on 16 vCPUs (AMD EPYC), summing to 70 s.", "BoltzTraP2, band interpolation and Boltzmann transport, 3 runs (11 atoms, 6 bands): from 7 s (96 irreducible k-points) to 8 s (578 irreducible k-points) on 4 vCPUs (Intel Xeon), summing to 23 s.", "Together these used 20 vCPU-minutes."]}}